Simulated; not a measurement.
{"formula": "PuPd3", "space_group": "Pm-3m", "property": "a calculation that gave no result", "of": {"calculation": "harmonic phonons", "settings": {"functional": "r2SCAN", "listed": true, "wide": true}}, "method": {"name": "harmonic phonons, for the crystal as relaxed in r²SCAN", "program": "dft"}, "notes": ["The remaining notes are on the crystal's structure and ground state.", "A partly filled 5f shell has several states in r²SCAN, and a calculation can end in one that is up to 0.1 eV per atom above the lowest, with another gap and another ranking of the magnetic orders. In our tests, r²SCAN's volumes for metals with moments on plutonium ran from 6% too small to 10% too large.", "The ground state's moments on plutonium are the spins alone, without the orbital moments that spin–orbit coupling brings. The real moments on plutonium, and their order, may be quite different, and in many such metals they vanish.", "DFT can miss strong correlation in the 5f bands of plutonium, so the real states at the Fermi level may be quite different.", "r²SCAN can give a metal moments that are too large, or that the real one lacks, and can choose the wrong order."], "caution": "Some of these results are doubtful; see the notes after them.", "structure": {"cell": {"a": 4.137}, "sites": [["Pu", "1a", 0, 0, 0], ["Pd", "3c", 0, 0.5, 0.5]], "relaxed_in": "r²SCAN", "starting_structure": "a measured one from the Crystallography Open Database"}, "ground_state": {"method": "r²SCAN", "program": "dft", "energy_above_hull_meV_per_atom": 0, "magnetic_order": "antiferromagnetic"}, "notes_on_the_results": {"notes": ["The spectrum isn't settled, since shifts of the atoms by about 0.003 Å changed the energy or the moments by more than harmonic forces allow.", "The remaining notes are on the crystal's structure and ground state.", "Learned potentials relaxed some other structures of this formula and put them higher, and DFT didn't calculate them, so one may still be lower.", "Spin–orbit coupling takes the ground state's density of states at the Fermi level from 0.79 to 1.34 per eV per atom. So large a change may come from a sharp peak, and is then unreliable."]}, "run_times": {"this_calculation": ["r²SCAN single point, 3 runs (8 atoms, 1,000 k-points, spin-polarised): 13 to 86 s each on 16 vCPUs (AMD EPYC), summing to 3.0 min.", "r²SCAN single point, 4 runs (8 atoms, 1,000 k-points, spin-polarised): 24 to 36 min each on 32 vCPUs (Intel Xeon), summing to 2.2 h.", "r²SCAN single point, with its SCF unconverged, 8 runs (8 atoms, 1,000 k-points, spin-polarised): 8.0 to 23 min each on 16 vCPUs, summing to 2.1 h.", "Together these used 105 vCPU-hours."]}}